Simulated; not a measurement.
{"formula": "MgAg6Ga", "space_group": "P4/mmm", "property": "Bader charges", "method": {"name": "r²SCAN, with Bader's analysis of the density", "program": "our DFT code", "known_error": "In our tests on over 100 crystals, our DFT code's and VASP's mean charges of an element differed by 0.01 e in the median, and by about 0.3 e at most, in perchlorates, where our DFT code's match a calculation with all the electrons."}, "notes": ["A Bader charge is not an oxidation state: in a salt it's usually smaller, and in an alloy it also counts how the atoms share the space.", "Our own script averages the atoms' charges, and gives any maximum of the density on a bond between two like atoms of a non-metal or metalloid to those atoms.", "Electrons between the atoms, as in an electride, count as an atom's unless the density has a maximum there."], "values": {"mean_charges_e": {"Mg": 1.57, "Ag": -0.3, "Ga": 0.24}, "mean_basin_volumes_Å3": {"Mg": 6.2, "Ag": 19.2, "Ga": 15.8}}, "structure": {"cell": {"a": 5.797, "c": 4.085}, "sites": [["Mg", "1a", 0, 0, 0], ["Ag", "2f", 0, 0.5, 0], ["Ag", "4k", 0.2517, 0.2517, 0.5], ["Ga", "1c", 0.5, 0.5, 0]], "relaxed_in": "r²SCAN", "starting_structure": "a calculated one from the Alexandria database"}, "ground_state": {"method": "r²SCAN", "program": "our DFT code", "energy_above_hull_meV_per_atom": 21, "magnetic_order": "none"}, "run_times": {"this_property": ["Our DFT code, r²SCAN single point with Bader charges (8 atoms, 648 k-points): 23 s on 4 vCPUs (AMD EPYC)."]}}